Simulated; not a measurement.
{"series": "The ions of NbFClₙ, in the gas", "what_changes": "the number of Cl ligands, n", "about": "These values are gathered from the members' own records, and the series may have further members that aren't given here. A pair of members is compared in the methods that have both. The methods disagree on it if two put it in opposite orders, each by more than any stated margin, and it's otherwise too close to tell if one is within that margin. Signs are counted likewise. A percentage is null where the mean size is within the margin. Agreement between methods doesn't show that they're right.", "quantities": [{"quantity": "the vertical ionisation energy, in eV", "methods_and_checks": ["Single points in PySCF, in a triple-zeta basis with diffuse functions (quadruple zeta for CCSD(T)), on ωB97X-D3(BJ) structures, with a shared spin–orbit shift and, unless the value is vertical, zero-point energy. A member may never have been made. The check that follows covers only the members that are marked as within it. On 24 measured vertical ionisation energies of transition metals' compounds (d⁰ and d¹⁰ halides and oxides, metallocenes and two carbonyls), ωB97M-V is off by a mean of 0.22 eV (2.3%), which passes the limit of 5% that was set beforehand, as do its trends."], "members": [{"member": "NbF", "note": "In r²SCAN-D4, NbF⁺ at the neutral's structure slid away from the electronic state that it started in.", "ωB97M-V": 7.25, "PBE0-D3(BJ)": 7.46, "r²SCAN-D4": 7.52, "B2GP-PLYP-D3(BJ)": 7.3, "CCSD(T)": 7.4}, {"member": "NbFCl", "ωB97M-V": 8.11, "PBE0-D3(BJ)": 8.28, "r²SCAN-D4": 8.43, "B2GP-PLYP-D3(BJ)": 8.22, "CCSD(T)": 8.32}, {"member": "NbFCl2", "ωB97M-V": 8.52, "PBE0-D3(BJ)": 8.45, "r²SCAN-D4": 8.23, "B2GP-PLYP-D3(BJ)": 8.32, "CCSD(T)": 8.38}, {"member": "NbFCl3", "ωB97M-V": 8.35, "PBE0-D3(BJ)": 8.21, "r²SCAN-D4": 7.91, "B2GP-PLYP-D3(BJ)": 8.01, "CCSD(T)": 8.11}, {"member": "NbFCl4", "ωB97M-V": 11.48, "PBE0-D3(BJ)": 11.18, "r²SCAN-D4": 10.95, "B2GP-PLYP-D3(BJ)": 11.39, "CCSD(T)": 11.46}], "agreement": {"margin": 0.05, "all methods": {"on_each_member's_sign": {"agree": 5, "disagree": 0}, "on_each_pair's_order": {"agree": 8, "disagree": 2}}, "PBE0-D3(BJ) against ωB97M-V": {"on_each_member's_sign": {"agree": 5, "disagree": 0}, "on_each_pair's_order": {"agree": 9, "disagree": 1}, "mean_difference": -0.026, "mean_absolute_difference_as_percent_of_the_mean_size": 2.0, "mean_absolute_difference_in_changes_between_members_as_percent_of_their_mean_size": 15.0}, "r²SCAN-D4 against ωB97M-V": {"on_each_member's_sign": {"agree": 5, "disagree": 0}, "on_each_pair's_order": {"agree": 8, "disagree": 2}, "mean_difference": -0.134, "mean_absolute_difference_as_percent_of_the_mean_size": 4.2, "mean_absolute_difference_in_changes_between_members_as_percent_of_their_mean_size": 27.2}, "B2GP-PLYP-D3(BJ) against ωB97M-V": {"on_each_member's_sign": {"agree": 5, "disagree": 0}, "on_each_pair's_order": {"agree": 9, "disagree": 1}, "mean_difference": -0.094, "mean_absolute_difference_as_percent_of_the_mean_size": 1.8, "mean_absolute_difference_in_changes_between_members_as_percent_of_their_mean_size": 13.0}, "CCSD(T) against ωB97M-V": {"on_each_member's_sign": {"agree": 5, "disagree": 0}, "on_each_pair's_order": {"agree": 9, "disagree": 1}, "mean_difference": -0.008, "mean_absolute_difference_as_percent_of_the_mean_size": 1.7, "mean_absolute_difference_in_changes_between_members_as_percent_of_their_mean_size": 13.4}}}, {"quantity": "the adiabatic ionisation energy, in eV", "methods_and_checks": ["Single points in PySCF, in a triple-zeta basis with diffuse functions (quadruple zeta for CCSD(T)), on ωB97X-D3(BJ) structures, with a shared spin–orbit shift and, unless the value is vertical, zero-point energy. A member may never have been made. Each ion has the lowest form that any start reached. Other isomers weren't searched for, and may lie lower. The check that follows covers only the members that are marked as within it. On 23 measured adiabatic ionisation energies of transition metals' compounds (small oxides, carbonyls, Cp compounds and three monofluorides), ωB97M-V is off by a mean of 0.22 eV (2.9%), which passes the limit of 5% that was set beforehand, as do its trends."], "members": [{"member": "NbF", "note": "In B2GP-PLYP-D3(BJ), NbF⁺ slid away from the electronic state that it started in.", "ωB97M-V": 7.2, "PBE0-D3(BJ)": 7.38, "r²SCAN-D4": 7.41, "B2GP-PLYP-D3(BJ)": 7.28, "CCSD(T)": 7.39}, {"member": "NbFCl", "ωB97M-V": 7.97, "PBE0-D3(BJ)": 8.09, "r²SCAN-D4": 8.16, "B2GP-PLYP-D3(BJ)": 8.08, "CCSD(T)": 8.17}, {"member": "NbFCl2", "ωB97M-V": 8.28, "PBE0-D3(BJ)": 8.2, "r²SCAN-D4": 8.04, "B2GP-PLYP-D3(BJ)": 8.12, "CCSD(T)": 8.18}, {"member": "NbFCl3", "ωB97M-V": 8.02, "PBE0-D3(BJ)": 7.88, "r²SCAN-D4": 7.68, "B2GP-PLYP-D3(BJ)": 7.76, "CCSD(T)": 7.85}, {"member": "NbFCl4", "ωB97M-V": 10.41, "PBE0-D3(BJ)": 10.25, "r²SCAN-D4": 10.23, "B2GP-PLYP-D3(BJ)": 10.39, "CCSD(T)": 10.46}], "agreement": {"margin": 0.05, "all methods": {"on_each_member's_sign": {"agree": 5, "disagree": 0}, "on_each_pair's_order": {"agree": 8, "disagree": 1, "too_close_to_tell": 1}}, "PBE0-D3(BJ) against ωB97M-V": {"on_each_member's_sign": {"agree": 5, "disagree": 0}, "on_each_pair's_order": {"agree": 9, "disagree": 0, "too_close_to_tell": 1}, "mean_difference": -0.016, "mean_absolute_difference_as_percent_of_the_mean_size": 1.6, "mean_absolute_difference_in_changes_between_members_as_percent_of_their_mean_size": 14.0}, "r²SCAN-D4 against ωB97M-V": {"on_each_member's_sign": {"agree": 5, "disagree": 0}, "on_each_pair's_order": {"agree": 8, "disagree": 1, "too_close_to_tell": 1}, "mean_difference": -0.072, "mean_absolute_difference_as_percent_of_the_mean_size": 2.8, "mean_absolute_difference_in_changes_between_members_as_percent_of_their_mean_size": 22.7}, "B2GP-PLYP-D3(BJ) against ωB97M-V": {"on_each_member's_sign": {"agree": 5, "disagree": 0}, "on_each_pair's_order": {"agree": 8, "disagree": 0, "too_close_to_tell": 2}, "mean_difference": -0.05, "mean_absolute_difference_as_percent_of_the_mean_size": 1.5, "mean_absolute_difference_in_changes_between_members_as_percent_of_their_mean_size": 14.6}, "CCSD(T) against ωB97M-V": {"on_each_member's_sign": {"agree": 5, "disagree": 0}, "on_each_pair's_order": {"agree": 8, "disagree": 0, "too_close_to_tell": 2}, "mean_difference": 0.034, "mean_absolute_difference_as_percent_of_the_mean_size": 1.7, "mean_absolute_difference_in_changes_between_members_as_percent_of_their_mean_size": 15.3}}}, {"quantity": "the adiabatic electron affinity, in eV", "methods_and_checks": ["Single points in PySCF, in a triple-zeta basis with diffuse functions (quadruple zeta for CCSD(T)), on ωB97X-D3(BJ) structures, with a shared spin–orbit shift and, unless the value is vertical, zero-point energy. A member may never have been made. Each ion has the lowest form that any start reached. Other isomers weren't searched for, and may lie lower. The check that follows covers only the members that are marked as within it. On 36 measured adiabatic electron affinities of transition metals' compounds (mostly oxides and carbonyls, with only two halides), ωB97M-V is off by a mean of 0.20 eV (9.8%), which passes the limit of 12% that was set beforehand, as do its trends."], "members": [{"member": "NbF", "note": "The methods disagree on the spin of NbF⁻: the sextet is lower in r²SCAN-D4, by up to 0.13 eV. The relaxed NbF⁻ is taken as the quartet in every method.", "ωB97M-V": 0.92, "PBE0-D3(BJ)": 0.73, "r²SCAN-D4": 0.69, "B2GP-PLYP-D3(BJ)": 0.86, "CCSD(T)": 1.05}, {"member": "NbFCl", "note": "The methods disagree on the spin of NbFCl⁻: the quintet is lower in PBE0-D3(BJ) and r²SCAN-D4, by up to 0.17 eV. The relaxed NbFCl⁻ is taken as the triplet in every method.", "ωB97M-V": 1.26, "PBE0-D3(BJ)": 0.93, "r²SCAN-D4": 0.8, "B2GP-PLYP-D3(BJ)": 1.14, "CCSD(T)": 1.23}, {"member": "NbFCl2", "ωB97M-V": 1.73, "PBE0-D3(BJ)": 1.72, "r²SCAN-D4": 1.65, "B2GP-PLYP-D3(BJ)": 1.66, "CCSD(T)": 1.71}, {"member": "NbFCl3", "ωB97M-V": 2.42, "PBE0-D3(BJ)": 2.28, "r²SCAN-D4": 2.14, "B2GP-PLYP-D3(BJ)": 2.26, "CCSD(T)": 2.32}, {"member": "NbFCl4", "ωB97M-V": 3.39, "PBE0-D3(BJ)": 3.15, "r²SCAN-D4": 2.93, "B2GP-PLYP-D3(BJ)": 3.08, "CCSD(T)": 3.22}], "agreement": {"margin": 0.05, "all methods": {"on_each_member's_sign": {"agree": 5, "disagree": 0}, "on_each_pair's_order": {"agree": 10, "disagree": 0}}, "PBE0-D3(BJ) against ωB97M-V": {"on_each_member's_sign": {"agree": 5, "disagree": 0}, "on_each_pair's_order": {"agree": 10, "disagree": 0}, "mean_difference": -0.182, "mean_absolute_difference_as_percent_of_the_mean_size": 9.4, "mean_absolute_difference_in_changes_between_members_as_percent_of_their_mean_size": 12.1}, "r²SCAN-D4 against ωB97M-V": {"on_each_member's_sign": {"agree": 5, "disagree": 0}, "on_each_pair's_order": {"agree": 10, "disagree": 0}, "mean_difference": -0.302, "mean_absolute_difference_as_percent_of_the_mean_size": 15.5, "mean_absolute_difference_in_changes_between_members_as_percent_of_their_mean_size": 16.2}, "B2GP-PLYP-D3(BJ) against ωB97M-V": {"on_each_member's_sign": {"agree": 5, "disagree": 0}, "on_each_pair's_order": {"agree": 10, "disagree": 0}, "mean_difference": -0.144, "mean_absolute_difference_as_percent_of_the_mean_size": 7.4, "mean_absolute_difference_in_changes_between_members_as_percent_of_their_mean_size": 9.7}, "CCSD(T) against ωB97M-V": {"on_each_member's_sign": {"agree": 5, "disagree": 0}, "on_each_pair's_order": {"agree": 10, "disagree": 0}, "mean_difference": -0.038, "mean_absolute_difference_as_percent_of_the_mean_size": 4.6, "mean_absolute_difference_in_changes_between_members_as_percent_of_their_mean_size": 11.1}}}, {"quantity": "the peak of the total cross section for ionisation by electrons, in Å²", "methods_and_checks": ["The binary-encounter-Bethe (BEB) model, on PySCF's Hartree–Fock orbitals with its threshold moved to DFT's ionisation energy, or on G₀W₀'s levels from ωB97X-D3(BJ). Both have core potentials beyond Ne. On 1 measured peak cross section of a transition metal's compound, BEB on Hartree–Fock's levels is off by 0.30 Å² (2.0%), but that is too few to judge."], "members": [{"member": "NbF", "BEB on Hartree–Fock's levels": 6.44, "BEB on G₀W₀'s levels": 7.76}, {"member": "NbFCl", "BEB on Hartree–Fock's levels": 8.59, "BEB on G₀W₀'s levels": 9.89}, {"member": "NbFCl2", "BEB on Hartree–Fock's levels": 11.0, "BEB on G₀W₀'s levels": 12.8}, {"member": "NbFCl3", "BEB on Hartree–Fock's levels": 13.3, "BEB on G₀W₀'s levels": 15.5}, {"member": "NbFCl4", "BEB on Hartree–Fock's levels": 15.8, "BEB on G₀W₀'s levels": 18.3}], "agreement": {"BEB on G₀W₀'s levels against BEB on Hartree–Fock's levels": {"on_each_member's_sign": {"agree": 5, "disagree": 0}, "on_each_pair's_order": {"agree": 10, "disagree": 0}, "mean_difference": 1.82, "mean_absolute_difference_as_percent_of_the_mean_size": 16.5, "mean_absolute_difference_in_changes_between_members_as_percent_of_their_mean_size": 14.0}}}, {"quantity": "the mean static electronic polarisability, in Å³", "methods_and_checks": ["ωB97M-V without its VV10 term, in PySCF, with all electrons in x2c-TZVPPall and diffuse functions. The polarisability is the electronic part alone, from the dipole in small static fields. The check that follows covers only the members that are marked as within it. On 16 measured polarisabilities (of hydrides, halides, three metallocenes and OsO4), ωB97M-V is off by a mean of 0.31 Å³ (3.6%), which passes the limit of 6% that was set beforehand, as do its trends."], "members": [{"member": "NbF", "ωB97M-V": 11.8}, {"member": "NbFCl", "ωB97M-V": 9.34}, {"member": "NbFCl2", "ωB97M-V": 10.5}, {"member": "NbFCl3", "ωB97M-V": 12.5}, {"member": "NbFCl4", "ωB97M-V": 15.3}]}]}